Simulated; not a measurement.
{"formula": "Al2HfO5", "space_group": "Cmcm", "property": "infrared spectrum", "method": {"name": "r²SCAN, from the harmonic vibrations at Γ and the Born charges", "program": "dft", "known_error": "In our tests of r²SCAN on 200 measured infrared and Raman lines of 41 crystals, half of the frequencies were within 1.6% and nine in ten within 7%, soft ones worst, but no intensity was compared with a measurement."}, "notes": ["By symmetry, the optical modes are 8Ag + 5B1g + 3B2g + 8B3g, seen in Raman spectra alone; 7B1u + 7B2u + 4B3u, seen in infrared spectra alone; and 3Au, seen in neither.", "Only a few kinds of bond are examined in naming a mode's motion, so it may also stretch others.", "The lines are at their harmonic, transverse frequencies. Stability away from Γ wasn't calculated. Intensities are areas, averaged over directions and for a mole of the formula as it's written. A relative one has the largest as 100, and is null where symmetry forbids the line. Brackets give the direction of the field that is absorbed. Only the main shares of the kinetic energy are given.", "The values leave out spin–orbit coupling.", "The remaining notes are on the crystal's structure and ground state.", "The gap in r²SCAN is typically 20 to 30% too narrow, by our tests."], "caution": "Some of these results are doubtful; see the notes after them.", "structure": {"cell": {"a": 3.634, "b": 9.515, "c": 10.216}, "sites": [["Al", "8f", 0, 0.1368, 0.0474], ["Hf", "4c", 0, 0.8119, 0.25], ["O", "4c", 0, 0.2224, 0.25], ["O", "8f", 0, 0.0403, 0.6127], ["O", "8f", 0, 0.3102, 0.5618]], "relaxed_in": "r²SCAN", "starting_structure": "a calculated one from the Materials Project"}, "values": {"infrared_active_lines": 18, "strongest_line_cm-1": 558, "its_intensity_km_per_mol": 1805, "total_intensity_km_per_mol": 6999, "highest_polar_longitudinal_frequency_cm-1": 932, "lines": [{"frequency_cm-1": 31, "symmetry": "B1u (∥ c)", "relative_intensity": 37, "raman_active": false, "kinetic_energy": "O 71%, Al 28%"}, {"frequency_cm-1": 105, "symmetry": "B1g", "relative_intensity": null, "raman_active": true, "kinetic_energy": "Hf 93%"}, {"frequency_cm-1": 114, "symmetry": "B3g", "relative_intensity": null, "raman_active": true, "kinetic_energy": "Hf 67%, O 24%"}, {"frequency_cm-1": 120, "symmetry": "Ag", "relative_intensity": null, "raman_active": true, "kinetic_energy": "Hf 87%"}, {"frequency_cm-1": 159, "symmetry": "Au", "relative_intensity": null, "raman_active": false, "kinetic_energy": "O 55%, Al 45%"}, {"frequency_cm-1": 183, "symmetry": "B3u (∥ a)", "relative_intensity": 2, "raman_active": false, "kinetic_energy": "Hf 38%, O 32%, Al 30%"}, {"frequency_cm-1": 206, "symmetry": "B1u (∥ c)", "relative_intensity": 24, "raman_active": false, "kinetic_energy": "O 60%, Al 28%"}, {"frequency_cm-1": 211, "symmetry": "B2u (∥ b)", "relative_intensity": 0, "raman_active": false, "kinetic_energy": "Al 46%, O 34%, Hf 19%"}, {"frequency_cm-1": 216, "symmetry": "B2g", "relative_intensity": null, "raman_active": true, "kinetic_energy": "O 99%"}, {"frequency_cm-1": 238, "symmetry": "B1g", "relative_intensity": null, "raman_active": true, "kinetic_energy": "O 99%"}, {"frequency_cm-1": 294, "symmetry": "B3g", "relative_intensity": null, "raman_active": true, "kinetic_energy": "Al 68%, O 26%"}, {"frequency_cm-1": 300, "symmetry": "B2u (∥ b)", "relative_intensity": 2, "raman_active": false, "kinetic_energy": "O 56%, Al 32%"}, {"frequency_cm-1": 301, "symmetry": "Ag", "relative_intensity": null, "raman_active": true, "kinetic_energy": "Al 76%, O 22%"}, {"frequency_cm-1": 303, "symmetry": "B1u (∥ c)", "relative_intensity": 1, "raman_active": false, "kinetic_energy": "O 47%, Al 29%, Hf 25%"}, {"frequency_cm-1": 335, "symmetry": "B1g", "relative_intensity": null, "raman_active": true, "kinetic_energy": "Al 89%"}, {"frequency_cm-1": 338, "symmetry": "B2g", "relative_intensity": null, "raman_active": true, "kinetic_energy": "Al 93%"}, {"frequency_cm-1": 342, "symmetry": "Au", "relative_intensity": null, "raman_active": false, "kinetic_energy": "O 71%, Al 29%"}, {"frequency_cm-1": 346, "symmetry": "B3u (∥ a)", "relative_intensity": 8, "raman_active": false, "kinetic_energy": "O 78%, Al 22%"}, {"frequency_cm-1": 348, "symmetry": "B3g", "relative_intensity": null, "raman_active": true, "kinetic_energy": "O 73%, Hf 22%"}, {"frequency_cm-1": 407, "symmetry": "Ag", "relative_intensity": null, "raman_active": true, "kinetic_energy": "O 93%"}, {"frequency_cm-1": 413, "symmetry": "B2u (∥ b)", "relative_intensity": 0, "raman_active": false, "kinetic_energy": "O 67%, Al 25%"}, {"frequency_cm-1": 420, "symmetry": "B3g", "relative_intensity": null, "raman_active": true, "kinetic_energy": "O 83%, Al 17%"}, {"frequency_cm-1": 428, "symmetry": "B1u (∥ c)", "relative_intensity": 8, "raman_active": false, "kinetic_energy": "O 58%, Al 39%", "motion": "stretches Al–O"}, {"frequency_cm-1": 441, "symmetry": "Ag", "relative_intensity": null, "raman_active": true, "kinetic_energy": "O 88%"}, {"frequency_cm-1": 464, "symmetry": "B2u (∥ b)", "relative_intensity": 31, "raman_active": false, "kinetic_energy": "O 81%, Al 17%"}, {"frequency_cm-1": 485, "symmetry": "B3g", "relative_intensity": null, "raman_active": true, "kinetic_energy": "O 78%, Al 21%"}, {"frequency_cm-1": 506, "symmetry": "Ag", "relative_intensity": null, "raman_active": true, "kinetic_energy": "O 77%, Al 20%"}, {"frequency_cm-1": 519, "symmetry": "B2u (∥ b)", "relative_intensity": 48, "raman_active": false, "kinetic_energy": "O 83%, Al 17%"}, {"frequency_cm-1": 523, "symmetry": "B1u (∥ c)", "relative_intensity": 20, "raman_active": false, "kinetic_energy": "O 79%, Al 21%", "motion": "stretches Al–O"}, {"frequency_cm-1": 546, "symmetry": "B3g", "relative_intensity": null, "raman_active": true, "kinetic_energy": "Al 64%, O 36%", "motion": "stretches Al–O"}, {"frequency_cm-1": 548, "symmetry": "B1u (∥ c)", "relative_intensity": 34, "raman_active": false, "kinetic_energy": "O 68%, Al 30%"}, {"frequency_cm-1": 549, "symmetry": "Ag", "relative_intensity": null, "raman_active": true, "kinetic_energy": "Al 73%, O 25%", "motion": "stretches Al–O"}, {"frequency_cm-1": 558, "symmetry": "B3u (∥ a)", "relative_intensity": 100, "raman_active": false, "kinetic_energy": "O 69%, Al 30%", "motion": "stretches Al–O"}, {"frequency_cm-1": 579, "symmetry": "Au", "relative_intensity": null, "raman_active": false, "kinetic_energy": "O 74%, Al 26%", "motion": "stretches Al–O"}, {"frequency_cm-1": 581, "symmetry": "B3g", "relative_intensity": null, "raman_active": true, "kinetic_energy": "O 86%"}, {"frequency_cm-1": 608, "symmetry": "Ag", "relative_intensity": null, "raman_active": true, "kinetic_energy": "O 88%", "motion": "stretches Al–O"}, {"frequency_cm-1": 641, "symmetry": "B1g", "relative_intensity": null, "raman_active": true, "kinetic_energy": "O 91%", "motion": "stretches Al–O"}, {"frequency_cm-1": 685, "symmetry": "B2u (∥ b)", "relative_intensity": 15, "raman_active": false, "kinetic_energy": "O 76%, Al 24%", "motion": "stretches Al–O"}, {"frequency_cm-1": 689, "symmetry": "B3u (∥ a)", "relative_intensity": 14, "raman_active": false, "kinetic_energy": "O 96%"}, {"frequency_cm-1": 704, "symmetry": "B2g", "relative_intensity": null, "raman_active": true, "kinetic_energy": "O 93%", "motion": "stretches Al–O"}, {"frequency_cm-1": 729, "symmetry": "B1g", "relative_intensity": null, "raman_active": true, "kinetic_energy": "O 96%", "motion": "stretches Al–O"}, {"frequency_cm-1": 731, "symmetry": "B1u (∥ c)", "relative_intensity": 18, "raman_active": false, "kinetic_energy": "O 91%", "motion": "stretches Al–O"}, {"frequency_cm-1": 839, "symmetry": "B2u (∥ b)", "relative_intensity": 23, "raman_active": false, "kinetic_energy": "O 78%, Al 22%", "motion": "stretches Al–O"}, {"frequency_cm-1": 863, "symmetry": "B3g", "relative_intensity": null, "raman_active": true, "kinetic_energy": "O 95%", "motion": "stretches Al–O"}, {"frequency_cm-1": 865, "symmetry": "Ag", "relative_intensity": null, "raman_active": true, "kinetic_energy": "O 98%", "motion": "stretches Al–O"}]}, "ground_state": {"method": "r²SCAN", "program": "dft", "energy_above_hull_meV_per_atom": 96, "magnetic_order": "none"}, "notes_on_the_results": {"notes": ["The Born charges, as means over directions and each element's atoms, are 3.05 for Al, 4.55 for Hf and −2.13 for O. A line's dipole needn't follow from the mean Born charges, since their principal values run from −3.49 to −1.13 for O.", "The polar mode at 31 cm⁻¹ is so soft that a small error in the forces would move it far."]}, "run_times": {"this_property": ["r²SCAN DFPT Γ-point phonons, permittivity and Born charges with their ground state (16 atoms, 80 k-points, further k-points of its own for the field's response): 32 s on 16 vCPUs (AMD EPYC)."]}}